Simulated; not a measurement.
{"formula": "AgBSe2", "space_group": "I-42d", "property": "large polarons", "method": {"name": "r²SCAN, by Fröhlich's model and Feynman's solution of it, from the band masses, the Born charges and the vibrations at Γ", "program": "dft", "known_error": "In our tests on six simple semiconductors and halides, the electrons' coupling lay within 20% of the value that follows from measurements in five (listed by Devreese, arXiv:cond-mat/0004497) and was half of it in CuCl (whose measured phonon we took from memory), and holes, edges of d or f bands and compounds of Pb, Bi or Po weren't tested."}, "notes": ["Spin–orbit coupling is left out. Where an edge is made of the levels of Se, other than s levels, it can change that carrier's mass severalfold, and the other values change with the mass.", "Masses are in electron masses, at the polar phonons' energy from each band edge, and α is the Fröhlich coupling. The model leaves out short-range forces, which can trap a carrier whatever its α.", "Here k is in the reciprocal vectors of the cell that is given.", "The remaining notes are on the crystal's structure and ground state.", "r²SCAN puts Cu's and Ag's filled d levels too high, so such a compound's gap is typically 0.6 to 1.1 eV too narrow, and can close."], "caution": "Some of these results are doubtful; see the notes after them.", "values": {"electron_frohlich_coupling": null, "electron_polaron_binding_meV": null, "electron_polaron_mass_m_e": null, "hole_frohlich_coupling": null, "hole_polaron_binding_meV": null, "hole_polaron_mass_m_e": null, "mean_longitudinal_polar_phonon_meV": null}, "structure": {"cell": {"a": 5.79, "c": 9.119}, "sites": [["Ag", "4a", 0, 0, 0], ["B", "4b", 0, 0, 0.5], ["Se", "8d", 0.3302, 0.25, 0.125]], "relaxed_in": "r²SCAN", "starting_structure": "a calculated one from the Alexandria database"}, "ground_state": {"method": "r²SCAN", "program": "dft", "energy_above_hull_meV_per_atom": 54, "magnetic_order": "none"}, "notes_on_the_results": {"notes": ["A polar vibration is so soft that the coupling depends on small errors in the forces. The lowest polar one lies at 27 cm⁻¹, and its kinetic energy is 66% Ag and 33% Se. Adding (2.5 meV)² to the square of each vibration's energy changes the coupling by more than our limit of 8%.", "ε∞ is 8.06 and ε₀ is 10.3, and 1/ε∞ − 1/ε₀, as a mean over directions, is 0.0267. The longitudinal polar modes that screen most lie between 10 and 74 meV. One mean stands for them only roughly. Of all this, only ε∞ counts as a value.", "Electrons, at Γ: the conductivity mass is 0.23, and α uses ⟨√m⟩² = 0.23, over 2 bands. Summed over the polar modes, α is 0.33, and with a mean phonon of 25 meV the length √(ħ/2mω) is 25.6 Å. The polaron is bound by 8.4 meV, and its mass is 0.24. None of these numbers for the electrons counts as a value, since they rest on that soft vibration.", "Holes, at Γ: the conductivity mass is 0.39, and α uses ⟨√m⟩² = 0.45. Summed over the polar modes, α is 0.47, and with a mean phonon of 25 meV the length √(ħ/2mω) is 18.3 Å. The polaron is bound by 11.9 meV, and its mass is 0.43. With the band's anisotropy, the coupling is taken to add to the polaron's mass as α = 0.55 would in a round band. By direction and band, the masses run from about 0.19 to 0.89 or more, so one mass stands for them only roughly. None of these numbers for the holes counts as a value, since they rest on that soft vibration, and since in r²SCAN another valley at a point near k = (0.64, 0, 0), or a flat stretch of the band, lies within 0.05 eV of their edge, and the model leaves that out.", "The stiffness against its softest strain is too small, or too uncertain, to tell whether the structure is mechanically stable."]}, "run_times": {"this_property": ["r²SCAN DFPT Γ-point phonons, permittivity and Born charges with their ground state (8 atoms, 5×5×5 k-mesh, further k-points of its own for the field's response): 32 s on 16 vCPUs (AMD EPYC).", "r²SCAN single point with band energies, 4 runs (8 atoms, 75 k-points): from 7 s (bands at 11 k-points) to 11 s (bands at 49 k-points) on 4 vCPUs (AMD EPYC), summing to 35 s.", "Together these used 11 vCPU-minutes."]}}